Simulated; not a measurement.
{"formula": "Rb3Be2PaO6", "space_group": "P-3m1", "property": "electric field gradients and quadrupole couplings", "method": {"name": "r²SCAN", "program": "dft", "known_error": "In our tests on 74 crystals, 83 quadrupole couplings of various elements lay typically 10% from the measured ones, and within 25% four times in five, though small ones can be far off."}, "notes": ["The gradients are for atoms at rest. Vzz is the tensor's principal value of largest size. A coupling is the size of eQVzz/h, for the isotope's tabulated quadrupole moment Q (Stone, IAEA, INDC(NDS)-0833, 2021). A site's number counts its element's sites in the structure's order. The gradients are calculated with harder PAW data than usual, which can change the gradients at elements other than Pa by about a tenth.", "Spin–orbit coupling is left out, which can move the gradients at and beside Pa. In our tests it moved some heavy elements' by next to nothing, and Bi's in Bi₂Se₃ by over half.", "The remaining notes are on the crystal's structure and ground state.", "Few compounds of Pa have been made, so a missing competing phase is likelier than usual.", "Where empty 5f levels set the gap, that in r²SCAN can be far narrower than a hybrid functional's, and we haven't tested it against measurement."], "values": {"sites": {"Rb1": {"Vzz_1e21_V_per_m2": -12.1, "asymmetry": 0.0, "isotope": "87Rb", "quadrupole_coupling_size_MHz": 39.2, "highest_NQR_line_MHz": 19.6}, "Rb2": {"Vzz_1e21_V_per_m2": 13.0, "asymmetry": 0.0, "isotope": "87Rb", "quadrupole_coupling_size_MHz": 41.9, "highest_NQR_line_MHz": 20.9}, "Be": {"Vzz_1e21_V_per_m2": 1.37, "asymmetry": 0.0, "isotope": "9Be", "quadrupole_coupling_size_MHz": 1.75, "highest_NQR_line_MHz": 0.874}, "Pa": {"Vzz_1e21_V_per_m2": -6.12, "asymmetry": 0.0, "Vzz_axis": "along c"}, "O": {"Vzz_1e21_V_per_m2": -2.3, "asymmetry": 0.37, "isotope": "17O", "quadrupole_coupling_size_MHz": 1.42, "highest_NQR_line_MHz": 0.416}}}, "structure": {"cell": {"a": 5.747, "c": 7.21}, "sites": [["Rb", "1a", 0, 0, 0], ["Rb", "2d", "1/3", "2/3", 0.2497], ["Be", "2d", "1/3", "2/3", 0.6824], ["Pa", "1b", 0, 0, 0.5], ["O", "6i", 0.1773, 0.8227, 0.6809]], "relaxed_in": "r²SCAN", "starting_structure": "a calculated one from the Alexandria database"}, "ground_state": {"method": "r²SCAN", "program": "dft", "energy_above_hull_meV_per_atom": 36, "magnetic_order": "none"}, "run_times": {"this_property": ["r²SCAN single point with electric field gradients (12 atoms, 240 k-points, 800 eV cutoff): 18 s on 4 vCPUs (Intel Xeon)."]}}